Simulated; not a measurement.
{"formula": "BaNb2V2O11", "space_group": "R-3m", "property": "Seebeck coefficient against doping and temperature", "of": {"carriers": "electrons"}, "method": {"name": "Boltzmann equation at a constant relaxation time, on r²SCAN's bands with spin–orbit coupling", "program": "The DFT code and BoltzTraP2 26.3.1", "known_error": "In our only tests with gaps over 1 eV in r²SCAN, on three oxides and TiCoSb, whose gaps reach 2.2 eV, it fell short of all 14 measured coefficients, typically by a third. Our checks add no k-points between the lines that a note describes, so a value can occasionally be off by several times what they show, above all where many bands cross near an edge, as in a supercell."}, "notes": ["Each mass is that of one parabolic band with as many electrons and the same conductivity or Seebeck coefficient.", "The values without an axis are for grains of all orientations side by side.", "While one sign of carrier conducts, the coefficient depends on how the relaxation time changes with energy, and not on its length. The second set of values has scattering in proportion to the density of states, which in doped crystals missed measurements by more, nearly always falling short, and sometimes had the wrong sign.", "Doping only moves the Fermi level in the static crystal's bands, which is crude at 10²¹ per cm³. Phonon drag and polarons are left out, and whether the crystal can be so doped or so heated isn't calculated.", "The remaining notes are on the crystal's structure and ground state.", "In our tests on thirteen oxides of pentavalent V, the gap in r²SCAN was from 13% narrower than the measured one to 30% wider, and more often wider."], "structure": {"cell": {"a": 5.556, "c": 28.258}, "sites": [["Ba", "3a", 0, 0, 0], ["Nb", "6c", 0, 0, 0.1306], ["V", "6c", 0, 0, 0.3982], ["O", "6c", 0, 0, 0.3402], ["O", "9d", 0.5, 0, 0.5], ["O", "18h", 0.1616, 0.8384, 0.0831]], "relaxed_in": "r²SCAN", "starting_structure": "a calculated one from the Materials Project"}, "values": {"net_doping_per_cm3": [1e+18, 1e+19, 1e+20, 1e+21], "seebeck_coefficient_microvolt_per_K": {"300 K": [-521, -327, -163, -74], "600 K": [-662, -464, -277, -132], "900 K": [-734, -536, -342, -167]}, "seebeck_coefficient_with_scattering_by_density_of_states_microvolt_per_K": {"300 K": [-439, -244, -78, -22], "600 K": [-555, -358, -173, -58], "900 K": [-634, -436, -245, -100]}, "seebeck_coefficient_by_axis_microvolt_per_K": {"a": {"300 K": [-525, -331, -168, -76], "600 K": [-668, -471, -283, -136], "900 K": [-740, -542, -347, -170]}, "c": {"300 K": [-492, -296, -123, -3], "600 K": [-587, -390, -198, -35], "900 K": [-642, -444, -248, -66]}}, "conductivity_over_relaxation_time_1e18_per_ohm_m_s": {"300 K": [0.025, 0.24, 2.2, 16], "600 K": [0.019, 0.19, 1.8, 15], "900 K": [0.016, 0.16, 1.6, 14]}, "conductivity_over_relaxation_time_by_axis_1e18_per_ohm_m_s": {"a": {"300 K": [0.033, 0.32, 2.9, 23], "600 K": [0.026, 0.26, 2.6, 22], "900 K": [0.023, 0.23, 2.3, 20]}, "c": {"300 K": [0.0088, 0.085, 0.66, 1.9], "600 K": [0.0045, 0.045, 0.39, 1.6], "900 K": [0.0026, 0.025, 0.23, 1.2]}}, "fermi_level_above_the_conduction_band_bottom_eV": {"300 K": [-0.09, -0.03, 0.05, 0.19], "600 K": [-0.25, -0.13, 0.0, 0.17], "900 K": [-0.45, -0.27, -0.08, 0.13]}, "conductivity_mass_in_electron_masses": {"300 K": [1.1, 1.2, 1.3, 1.7], "600 K": [1.5, 1.5, 1.5, 1.8], "900 K": [1.7, 1.8, 1.8, 2.0]}, "seebeck_mass_in_electron_masses": {"300 K": [1.2, 1.3, 1.5, 2.5], "600 K": [1.8, 1.9, 2.0, 2.6], "900 K": [2.2, 2.2, 2.2, 2.4]}, "highest_power_factor_over_relaxation_time_1e10_W_per_m_K2_s": {"300 K": 8.8, "600 K": 27, "900 K": 39}, "doping_at_that_power_factor_per_cm3": {"300 K": 1e+21, "600 K": 1e+21, "900 K": 1e+21}, "seebeck_coefficient_at_that_power_factor_microvolt_per_K": {"300 K": -74, "600 K": -132, "900 K": -167}, "with_a_coefficient_of_at_least_100_microvolt_per_K": {"highest_power_factor_over_relaxation_time_1e10_W_per_m_K2_s": {"300 K": 7.3}, "doping_at_that_power_factor_per_cm3": {"300 K": 4e+20}, "seebeck_coefficient_at_that_power_factor_microvolt_per_K": {"300 K": -100}}, "gap_of_these_bands_eV": 2.58}, "ground_state": {"method": "r²SCAN", "program": "dft", "energy_above_hull_meV_per_atom": 0, "magnetic_order": "none"}, "notes_on_the_results": {"notes": ["The bands have a gap of 2.58 eV, against a gap of 2.62 eV without spin–orbit coupling.", "Within 0.3 eV of their bottom, the conduction bands have minima at Γ (one valley) and at Γ (one valley, 0.08 eV higher).", "The sums count the calculated bands' states within 1.2 eV of the band edges, with BoltzTraP2's limit on the Fermi function's argument (fd._FD_XMAX) set to 60. For the second set, our script finds the mean squared velocity at each energy in bins of 0.005 meV, on up to eight randomly shifted k-meshes.", "BoltzTraP2 interpolated the bands from 157 k-points that symmetry leaves distinct, and misses further points near the edges by about 1 meV. The crystal's lattice planes lie up to 9.4 Å apart, so each k-point near a band edge was put on a line of 16 across the zone, at right angles to those planes. As a check, the sums were repeated with lines of half as many, and with a Fourier series that is smoother from one line to the next, each time with other random shifts. That changes the given tables of Seebeck coefficients and conductivities by 1% or less, with a coefficient's size taken as at least 86 μV/K and at most 500.", "The highest power factor is sought among the dopings of 10¹⁷ to 10²¹ per cm³ that give the coefficient the carriers' own sign, and leave the Fermi level within 0.5 eV of the gap. At 300, 600 and 900 K it is still rising at one of those limits. At 300 K its coefficient is under 100 μV/K in size, so the carriers' own conduction of heat would leave a poor thermoelectric."]}, "run_times": {"this_property": ["r²SCAN+SOC single point with band energies, 3 runs (16 atoms, 32 k-points): from 15 s (bands at 28 k-points) to 28 s (bands at 117 k-points) on 16 vCPUs, summing to 59 s.", "BoltzTraP2, band interpolation and Boltzmann transport, 3 runs (16 atoms, 12 bands): from 13 s to 15 s (both of those: 157 irreducible k-points) on 4 vCPUs (AMD EPYC), summing to 42 s.", "BoltzTraP2, band interpolation and search for valleys (16 atoms, 12 bands, 46 irreducible k-points): 3 s on 4 vCPUs (Intel Xeon).", "Together these used 19 vCPU-minutes."]}}